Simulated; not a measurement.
{"subject": "Segregation of O as an interstitial to the metastable form of the coincidence interface of Al3Sc(111) with N-terminated wurtzite AlN(000-1)", "series": ["Guests as interstitials at the metastable form of the coincidence interface of Al3Sc(111) with N-terminated wurtzite AlN(000-1), in which the guest changes", "O as an interstitial at the interfaces of Al3Sc (L12), in which the other material or the faces that meet changes"], "method": "Plane-wave PAW r²SCAN, at a cutoff of 540 eV, with no spin–orbit coupling, zero-point energy or entropy. The periodic cell has 212 sites and one guest for every 1.16 nm² of the interface, 11.6 Å from its images. Its size is fixed, and its second interface, whose atoms are held, is 16.5 Å away across the Al3Sc. The learned potential PET-MAD proposed forms at the interface from 66 starts. r²SCAN relaxed 6 of those forms, mostly the likeliest to be lowest. The perfect crystal, in a cell of 108 sites, was searched likewise. Throughout, the perfect crystal included, the guest is an added atom. It may prefer another sort of site, which isn't compared here. A guest beside a vacancy wasn't tried, and a large one may lie lower there. Nor was it tried on the sites of the AlN or inside that, where it may lie lower. Relaxations ran to 0.015 eV/Å, looser than the program's default, on 4 k-points with a Gaussian smearing of 0.25 eV. Each energy is a single point on 20 k-points, at a smearing of 0.15 eV, with a search for lower electronic states, extrapolated to no smearing. In those the program solves a few k-points and interpolates to the rest, which isn't its default, and the search's trials take a coarser mesh. The other cells' meshes are about as dense. The other methods are such single points on r²SCAN's lowest structures, scaled to their own volume of Al3Sc: PBEsol (510 eV, lengths × 0.9961) and RPBE (510 eV, lengths × 1.0128). Neighbours are an element's atoms up to 1.25 times as far as its nearest. A Bader charge is left out where the program warned that the basins are ill-defined. A segregation energy is a form's energy less that of the guest's lowest form in the perfect crystal, so a negative one means that the interface binds it. Whether the guest would dissolve or precipitate isn't tested.", "known_errors": "In our tests on 6 cases at interfaces, twice the area moved the lowest segregation energy by 0.04 eV on average (8% of the mean size, and at most 0.11 eV), and the change in the work of separation by 0.07 eV on average (8% of the mean size, and at most 0.18 eV). Harder searches on other potentials found a form over 0.05 eV lower, in the bulk or at the interface, in none of 20 random cases, and on the faces in 4 of 20. None of those tests had a compound wire or SiO2. An added guest in a conducting compound has many forms. ", "lab_check": "Too few measurements could be compared to pass or fail our segregation energies at interfaces. Against the only one, a loosely measured enthalpy at Al's interface with Al₂O₃, r²SCAN bound the guest too weakly, by 57% of the measured size.", "clean_interface": {"method": "r²SCAN", "surface_cells_of_wire_and_partner": [4, 13], "angle_between_their_shortest_lattice_vectors_deg": 13.9, "wire_strain_percent": 0, "partner_principal_strains_percent": [3.2, 3.2], "wire_thickness_A": 16.5, "partner_thickness_A": 10.2, "wire_atoms_in_a_full_layer": 16, "wire_atoms_added_at_the_interface": 12, "wires_outer_layers": [{"atoms": 13, "spacing_from_the_partners_first_layer_A": 1.98}], "pairs_across_the_interface": {"Al-Al": {"shortest_A": 2.92}, "Al-N": {"shortest_A": 1.94, "within_2.3_A": {"pairs_per_nm2": 7.8, "mean_A": 1.95}}, "Sc-Al": {"shortest_A": 3.03, "within_3.49_A": {"pairs_per_nm2": 10.4, "mean_A": 3.23}}, "Sc-N": {"shortest_A": 2.09, "within_2.89_A": {"pairs_per_nm2": 3.5, "mean_A": 2.12}}}, "work_of_parting_one_layer_within_the_wire_J_m2": 1.9, "found_by": "learned potentials' searches over translations and the number of the wire's formula units, with the lowest forms relaxed in r²SCAN. The orientation and termination were chosen, and the interface was kept sharp.", "antisites": "The clean interface already has Al on a site of the crystal's Sc (0.9 Å from the plane). Sites here are named by their atoms in the clean cell. So a guest or vacancy in such an atom's place is really on the other sublattice, and its binding includes that antisite's removal, while the other element in its place restores the crystal's order."}, "doubts": ["Some of these results are doubtful; see the notes after them."], "in_the_perfect_crystal": [{"form": "interstitial", "r²SCAN": {"nearest_site_of_the_clean_cell_A": 1.7, "guest_to_neighbours_A": {"Al": [1.82, 1.82, 1.82], "Sc": [2.12]}, "guest_Voronoi_volume_A3": 10.5, "largest_move_of_the_host_A": 0.13, "guest_Bader_charge_e": -1.87}}, {"form": "interstitial", "r²SCAN": {"nearest_site_of_the_clean_cell_A": 1.53, "guest_to_neighbours_A": {"Al": [1.76, 1.76], "Sc": [2.21, 2.21]}, "guest_Voronoi_volume_A3": 10.5, "largest_move_of_the_host_A": 0.24, "guest_Bader_charge_e": -1.8, "above_the_lowest_eV": 0.36}}], "at_the_interface": [{"form": "interstitial, 1.7 Å from the plane", "such_places_per_nm2": 0.86, "r²SCAN": {"nearest_site_of_the_clean_cell_A": 1.8, "guest_to_neighbours_A": {"Al": [1.95], "Sc": [2.04, 2.06, 2.13]}, "guest_Voronoi_volume_A3": 13.0, "largest_move_of_the_host_A": 0.24, "guest_Bader_charge_e": -1.56, "segregation_energy_eV": -2.13}}, {"form": "interstitial, 1.2 Å from the plane", "such_places_per_nm2": 0.86, "r²SCAN": {"nearest_site_of_the_clean_cell_A": 1.72, "guest_to_neighbours_A": {"Al": [1.84, 1.85], "Sc": [2.11, 2.21]}, "guest_Voronoi_volume_A3": 11.6, "largest_move_of_the_host_A": 0.18, "segregation_energy_eV": -1.86}}, {"form": "interstitial, 1.5 Å from the plane", "such_places_per_nm2": 0.86, "r²SCAN": {"nearest_site_of_the_clean_cell_A": 1.74, "guest_to_neighbours_A": {"Al": [1.82, 1.94], "Sc": [2.08, 2.19]}, "guest_Voronoi_volume_A3": 12.0, "largest_move_of_the_host_A": 0.23, "guest_Bader_charge_e": -1.74, "segregation_energy_eV": -1.77}}, {"form": "interstitial, 1.2 Å from the plane", "such_places_per_nm2": 0.86, "r²SCAN": {"nearest_site_of_the_clean_cell_A": 1.67, "guest_to_neighbours_A": {"Al": [1.83, 1.86], "Sc": [2.12, 2.19]}, "guest_Voronoi_volume_A3": 11.6, "largest_move_of_the_host_A": 0.35, "guest_Bader_charge_e": -1.72, "segregation_energy_eV": -1.74}}, {"form": "interstitial, 1.6 Å from the plane", "such_places_per_nm2": 0.86, "r²SCAN": {"nearest_site_of_the_clean_cell_A": 1.81, "guest_to_neighbours_A": {"Al": [1.87, 1.95], "Sc": [2.03, 2.23]}, "guest_Voronoi_volume_A3": 12.3, "largest_move_of_the_host_A": 0.2, "guest_Bader_charge_e": -1.69, "segregation_energy_eV": -1.7}}, {"form": "interstitial, 1.5 Å from the plane", "such_places_per_nm2": 0.86, "r²SCAN": {"nearest_site_of_the_clean_cell_A": 1.71, "guest_to_neighbours_A": {"Al": [1.82, 1.94], "Sc": [2.1, 2.16]}, "guest_Voronoi_volume_A3": 12.0, "largest_move_of_the_host_A": 0.29, "guest_Bader_charge_e": -1.75, "segregation_energy_eV": -1.69}}], "lowest_form": {"segregation_energy_eV": {"r²SCAN": -2.13, "PBEsol": -2.0, "RPBE": -1.89}, "agreement": "The methods agree on the sign. In r²SCAN, PBEsol and RPBE the interface binds the guest. They span 0.24 eV, or 11% of the largest."}, "structure": {"about": "The lowest form at the interface, relaxed in r²SCAN, in Å, from the guest outwards. The interface is normal to z.", "cell": [[11.558, 0.0, 0.0], [-5.779, 10.01, 0.0], [0.389, -1.811, 26.69]], "atoms": "O 0.00 0.00 0.00; Al 0.19 0.85 -1.75; Sc -0.91 1.71 0.63; Sc 1.84 -0.72 0.59; Sc -1.32 -1.64 0.30; Al 1.60 -1.74 -1.99; N -0.49 1.54 2.68; N -1.34 -1.57 2.51; Al -2.64 1.00 -1.73; N 1.79 -0.75 2.70; Al 1.30 1.04 3.20; Al 3.10 1.00 -1.58; Al -1.80 0.20 3.15; Al 0.43 -2.07 3.12; Al 2.96 2.35 0.76; Al -3.81 0.56 0.66; Al 1.17 -3.67 0.73; Al -1.26 3.46 -1.60; Al -1.29 0.10 -3.96; Sc 1.61 3.57 -1.53; Al 0.00 -3.91 -1.61; Sc 1.63 0.17 -4.06; N 2.66 2.30 2.68; N -3.58 0.75 2.61; Al 0.15 4.59 0.76; Al -4.07 -1.42 -1.78; Al 0.08 -2.34 -4.05; Al -0.91 3.33 3.23; N 0.89 -3.89 2.64; Al 0.17 2.66 -4.02; Al 4.82 0.11 0.76; Al -2.75 -3.73 -1.63; Al 3.55 -1.28 3.24; Sc 4.45 -1.52 -1.65; Al -2.64 -2.85 3.14; Al -2.67 4.18 0.75; Al 4.09 -3.14 0.79; Al 2.97 -4.02 -1.58; N 0.42 4.60 2.70; N 1.32 1.03 5.10; N -1.79 0.22 5.06; Al -2.71 -2.31 -4.04; N -2.68 3.85 2.67; Al -2.26 -4.88 0.67; N 0.43 -2.07 5.05; Al -2.74 2.66 -3.99; N 4.88 -0.03 2.71; Al 2.20 4.09 3.18; Al 3.08 -2.35 -4.10; Al 3.03 2.68 -3.96; Sc -4.19 3.50 -1.57; Al -3.99 2.55 3.17; N -4.45 -2.35 2.72; N 3.99 -3.07 2.75; Al 4.45 1.77 3.21; N -2.22 -4.68 2.59; Al -0.47 1.52 5.62; Sc -4.20 0.20 -4.05; Al -4.90 -0.55 3.20; Al 1.74 -0.77 5.60; Al -5.63 1.02 -1.60; Al -1.34 -1.56 5.62; Al 4.49 0.17 -4.00; Al 2.66 -4.37 3.22; Al -0.44 -5.16 3.16; N -0.91 3.33 5.12; N -2.65 -2.85 5.06; N 3.55 -1.28 5.16; Al 0.15 -0.69 -6.39; Al -5.82 2.83 0.75; Sc -1.28 5.15 -3.98; Al 2.65 2.32 5.62; Al -3.54 0.76 5.62; Al 1.60 5.20 -3.98; Sc -1.30 1.81 -6.38; Al 1.59 1.83 -6.38; Al 0.87 -3.85 5.62; N 2.21 4.11 5.08; N -3.99 2.54 5.08; Al -2.75 -0.69 -6.39; N 4.44 1.78 5.14; N -5.77 3.05 2.67; N -4.90 -0.52 5.13; Al 3.04 -0.70 -6.40; N 2.65 -4.38 5.11; N -0.45 -5.15 5.07; Al -1.31 -3.21 -6.40; Al 5.91 -3.93 -1.63; Al 0.44 4.61 5.65; Al -2.68 3.84 5.65; Sc 1.59 -3.20 -6.41; Al -5.63 2.68 -3.97; Al 4.89 -0.01 5.68; Al -4.43 -2.34 5.60; Al 5.76 -3.62 3.23; Al 5.94 -2.34 -4.04; Sc 7.06 -2.62 0.64; Al 3.99 -3.11 5.64; Al -2.22 -4.64 5.63; Al 0.15 4.31 -6.37; N -0.45 1.53 7.53; N 1.74 -0.77 7.51; Al -4.20 5.19 -3.99; N -1.34 -1.55 7.53; Al -4.18 1.83 -6.38; Sc 4.48 1.82 -6.35; Al -7.08 3.50 -1.54; Al -2.74 4.32 -6.37; Al 1.33 1.04 8.07; Al 3.02 4.32 -6.37; Al -1.75 0.25 8.11; N 2.64 2.34 7.52; N -3.52 0.76 7.52; Al 0.43 -2.06 8.08; Al 4.49 -3.21 -6.40; N 0.88 -3.85 7.53; N 5.77 -3.61 5.13; Al -5.77 3.08 5.61; Al 5.92 -0.70 -6.39; Al -0.90 3.32 8.07; Al 0.14 0.97 -8.75; Al 3.47 -1.36 8.01; N -2.68 3.83 7.54; Al -2.67 -2.84 8.08; Sc -1.30 -1.53 -8.76; N -4.44 -2.35 7.51; Al 1.59 -1.54 -8.76; N 3.97 -3.12 7.53; N 4.89 0.00 7.67; N -2.23 -4.63 7.53; Al -2.74 0.98 -8.75; Al 3.04 0.97 -8.74; Al 4.42 1.90 8.02; Al -4.79 -0.56 8.02; Al 2.20 4.13 8.11; Al -3.99 2.54 8.08; Al -1.30 3.48 -8.74; Al -5.63 4.32 -6.37; Sc 1.58 3.47 -8.75; Al -0.44 -5.13 8.08; Al 2.64 -4.40 8.10; Sc -7.10 5.14 -3.98; Al 0.14 -4.03 -8.75; Al -4.18 -1.52 -8.75; N -5.76 3.09 7.51; Sc 4.49 -1.54 -8.76; Al -2.75 -4.04 -8.75; Al 3.04 -4.03 -8.75; N 1.36 1.06 9.97; N -1.73 0.25 10.04; N 0.45 -2.05 9.98; Sc 7.37 -3.20 -6.40; Sc -4.19 3.49 -8.75; Al -5.63 0.98 -8.73; N -0.90 3.33 9.96; Al 5.76 -3.60 8.07; N 3.52 -1.29 9.92; Al -0.40 1.58 10.58; N -2.68 -2.83 9.98; Al 1.77 -0.73 10.57; Al -1.33 -1.57 10.57; Al 4.89 0.00 9.86; N 4.44 1.83 9.92; N -3.99 2.51 9.97; N -4.86 -0.54 9.92; N 2.19 4.15 10.04; N 6.21 -5.40 7.54; Al 2.68 2.33 10.59; Al -3.54 0.74 10.60; Al -1.30 0.12 -11.13; Sc 1.60 0.10 -11.10; N -0.45 -5.14 9.98; N 2.64 -4.41 10.03; Al 0.86 -3.84 10.57; Al 5.93 -4.04 -8.75; Al 0.13 -2.37 -11.14; Al 0.14 2.62 -11.15; Al -2.66 3.78 10.58; Al -2.74 -2.36 -11.14; Al 3.97 -3.08 10.59; Al -4.48 -2.34 10.58; Al -2.21 -4.61 10.57; Al -7.08 3.48 -8.73; Al -2.76 2.66 -11.13; Al 3.06 -2.37 -11.13; Al 3.02 2.62 -11.10; Sc -4.16 0.16 -11.09; Al 4.50 0.12 -11.10; N 5.73 -3.59 9.97; Sc -1.30 5.14 -11.09; Al 1.58 5.11 -11.13; Al -5.75 3.06 10.58; Al -5.64 2.66 -11.09; Al 5.94 -2.37 -11.15; Al -4.20 5.14 -11.15; Sc -0.97 -0.02 13.22; Al 1.97 -0.07 13.19; Al 6.15 -5.37 10.58; Al 0.54 -2.52 13.12; Al 0.50 2.45 13.16; Al -2.36 -2.51 13.12; Al -2.37 2.54 13.15; Al -3.84 0.02 13.22; Al 3.41 2.43 13.22; Al 3.47 -2.51 13.22; Al -0.92 -5.03 13.12; Sc -7.11 5.15 -11.09; Sc 4.86 -0.02 13.31; Sc 2.00 -4.98 13.22; Al -5.29 2.51 13.19; Al 6.36 -2.50 13.19; Al 4.92 -5.04 13.15; Sc 7.79 -5.07 13.21"}, "notes_on_the_results": {"doubts": ["The clean interface is only metastable. "]}, "run_times": ["relaxations with the learned potential PET-MAD, which propose the guest's sites, 2 runs (108 to 212 atoms): 140 to 795 s each on 16 vCPUs (AMD EPYC).", "r²SCAN relaxation, 11 runs (108 to 213 atoms): 58 to 752 s each on 8 vCPUs (AMD EPYC, Intel Xeon).", "r²SCAN single point, with a search for lower electronic states, in the DFT code, 3 runs (108 to 109 atoms): 312 to 493 s each on 8 vCPUs (AMD EPYC).", "PBEsol stresses of the perfect crystal, for its lattice, in the DFT code (4 atoms): 5 s on 16 vCPUs (AMD EPYC).", "PBEsol single point, with a search for lower electronic states, in the DFT code, 2 runs (108 to 109 atoms): 144 to 146 s each on 8 vCPUs (AMD EPYC).", "RPBE stresses of the perfect crystal, for its lattice, in the DFT code (4 atoms): 5 s on 16 vCPUs (AMD EPYC).", "RPBE single point, with a search for lower electronic states, in the DFT code, 2 runs (108 to 109 atoms): 130 to 171 s each on 8 vCPUs (AMD EPYC).", "r²SCAN single point, with a search for lower electronic states, in the DFT code, 7 runs (212 to 213 atoms): 36 to 52 s each on one H200.", "PBEsol single point, with a search for lower electronic states, in the DFT code, 2 runs (212 to 213 atoms): 291 to 480 s each on 16 vCPUs (AMD EPYC).", "RPBE single point, with a search for lower electronic states, in the DFT code, 2 runs (212 to 213 atoms): 351 to 665 s each on 16 vCPUs (AMD EPYC, Intel Xeon)."]}